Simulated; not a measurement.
{"step": "BBr3* → BBr2* + Br*", "face": "Mo(111)", "about": "Part of a network of reactions for the thermal atomic layer deposition of Mo on itself. The slab was cut from the crystal at rev-vdW-DF2's lattice (a = 3.149 Å), and is 9.7 Å thick, with its lowest 50% of atoms held. In rev-vdW-DF2 its surface energy is 8% above that of the lowest face that was tried, (110). In rev-vdW-DF2's tests of this slab with Cl, CO and an adatom, a finer k-mesh than the energies' moved an energy of adsorption by up to 0.03 eV (1.5%), a wider cell (where the site was the same) by 0.010 eV (0.6%), and more held layers by 0.06 eV (3.7%), where the percentages are of those energies' mean size.", "method": "Plane-wave PAW DFT in our DFT code. rev-vdW-DF2 made the structures and vibrations, from starts that learned potentials proposed, and r²SCAN+rVV10, optB88-vdW and RPBE are single points on those structures. optB88-vdW is close kin to rev-vdW-DF2, so their agreement shows little, and RPBE has no dispersion, so it binds large fragments too weakly. A star marks what is adsorbed. Each fragment is alone in its cell on a clean face, where a film that grows is crowded and rough. Energies are electronic, with no zero-point energy unless they say so. The slab is Mo84, with its lowest 42 atoms held, in a cell of 1.20 nm² by 25 Å, with a dipole correction. Its k-mesh is 2×2 shifted for structures and 3×3 shifted for energies, which are extrapolated from a Gaussian smearing of 0.2 eV. Each energy had a search for lower electronic states. rev-vdW-DF2's also tested for a magnet, and the other methods have spin only where it found one. Wavenumbers are with the slab held still, so by the reduced mass the stretch of a bond to one of its atoms is too low, by up to about half where that atom is much the lighter. Reactants and products are each at their lowest found, and apart, from runs that aren't among those timed here. Free molecules and solids were relaxed in rev-vdW-DF2 too, in cells and meshes of their own, and each method has one cutoff for them and the slab. Atoms count as bonded within 1.22 times the sum of their covalent radii plus 0.1 Å, and hollows of different stacking aren't told apart.", "search": "The learned potential PET-MAD began 18 scans and 40 guesses with the bonds half made, and refined the lowest, which it also tried at 24 other places. Another learned potential climbed from 32 copies of the lowest tops. DFT tried 1 of the lowest paths, and a lower one may exist. Moves between sites and conformers are taken to be faster than the step. One calculator jumped between all these structures, which is the likely cause of any warning on its trajectory's energy.", "known_errors": ["Against 15 barriers of small molecules on Ru, Rh, Ir and NiAl, derived from measurements (three are those of functionals that match molecular beams, one of them RPBE), the mean absolute error was 0.41 eV (46% of the mean size) in rev-vdW-DF2, 0.50 (55%) in r²SCAN+rVV10, 0.35 (39%) in optB88-vdW and 0.16 (18%) in RPBE. On average rev-vdW-DF2 put the 7 from the gas 0.56 eV (77%) too low, the 5 splittings on the surface 0.29 eV (31%) too low and the 3 recombinations 0.28 eV (22%) too high. In rev-vdW-DF2, 29 differences between them of over 0.2 eV (0.87 on average) were 58% off, and 86% had the right sign. So rev-vdW-DF2 missed our pass mark (0.2 eV and 25%, with differences under 50% off and 85% right in sign). RPBE met it. Trends between faces are barely tested. No measured case had a halogen, a precursor or a large ligand, or was on Mo or a silicide.", "A random 162 steps were searched again on PET-MAD alone, about three times as hard and from another seed. In rev-vdW-DF2 its top was over 0.1 eV lower (about 14% of a typical barrier) in 24, and that much higher in 11. Only 10 of the lower ones were converged saddles that lead to the products, and those were at most 0.5 eV lower.", "As a test of the program alone, VASP made r²SCAN+rVV10 single points on the same structures for 1099 steps of smaller fragments without spin. Its barriers differed from our DFT code's by a mean 0.004 eV (0.6% of their mean size), and by at most 0.03."], "outcome": "The top is a saddle that was converged on DFT's forces, with a negative curvature along its mode. DFT relaxations from its two sides gave the structures before and after it. Those could stop at 0.05 eV/Å, so either may be a shelf and no true minimum.", "top_above_the_reactants_eV": {"rev-vdW-DF2": 0.01, "r²SCAN+rVV10": 0.01, "optB88-vdW": 0.0, "RPBE": 0.0, "range": "0.01 eV, of values near zero (0.01 eV without RPBE)"}, "top_above_the_free_molecule_eV": {"rev-vdW-DF2": -3.03, "r²SCAN+rVV10": -3.38, "optB88-vdW": -3.09, "RPBE": -1.93, "range": "1.45 eV, 51% of their mean size (0.35 eV without RPBE)", "signs": "agree"}, "reaction_energy_eV": {"rev-vdW-DF2": -0.75, "r²SCAN+rVV10": -0.82, "optB88-vdW": -0.73, "RPBE": -0.73, "range": "0.09 eV, 12% of their mean size (0.09 eV without RPBE)", "signs": "agree"}, "rates": {"about": "By transition-state theory, at kT/h over the highest in free energy of the top and the two sides, with no tunnelling, diffusion or count of equivalent paths. Where two fragments meet, a constant is per site, and is to be multiplied by both coverages. The adsorbate's atoms vibrate harmonically on a rigid slab, with imaginary modes and those under 50 cm⁻¹ raised to that, which understates the entropy of what is loosely bound.", "°C": [200, 300, 400], "forward": {"rev-vdW-DF2_zero_point_change_to_the_top_eV": -0.01, "rev-vdW-DF2_prefactor_over_the_top_at_300_°C_per_s": "3.4e+12", "log10_rate_constant_per_s": {"rev-vdW-DF2": [12.5, 12.5, 12.6], "r²SCAN+rVV10": [12.5, 12.5, 12.5], "optB88-vdW": [12.6, 12.6, 12.6], "RPBE": [12.6, 12.6, 12.6], "range": [0.1, 0.1, 0.1], "range_without_RPBE": [0.1, 0.1, 0.1]}}, "backward": {"rev-vdW-DF2_zero_point_change_to_the_top_eV": 0.0, "rev-vdW-DF2_prefactor_over_the_top_at_300_°C_per_s": "7.9e+11", "log10_rate_constant_per_s": {"rev-vdW-DF2": [3.9, 5.3, 6.3], "r²SCAN+rVV10": [3.1, 4.6, 5.7], "optB88-vdW": [4.1, 5.5, 6.4], "RPBE": [4.1, 5.5, 6.4], "range": [1.0, 0.9, 0.7], "range_without_RPBE": [1.0, 0.9, 0.7]}}, "from_the_gas": {"about": "Of an ideal gas that is trapped at every collision, and then either leaves or takes this step, on 15 sites a nm².", "collisions_per_site_and_s_at_10_Pa": [5100.0, 4600.0, 4300.0], "log10_chance_per_collision": {"rev-vdW-DF2": [0.0, 0.0, 0.0], "r²SCAN+rVV10": [0.0, 0.0, 0.0], "optB88-vdW": [0.0, 0.0, 0.0], "RPBE": [0.0, 0.0, 0.0], "range": [0.0, 0.0, 0.0], "range_without_RPBE": [0.0, 0.0, 0.0]}}}, "in_rev-vdW-DF2": {"apart": {"BBr3*": "Br to 1 Mo (×3); B to 1 Mo", "Br*": "Br to 3 Mo", "BBr2*": "Br to 1 Mo (×2); B to 2 Mo"}, "along_the_path": {"before": {"eV_against_the_top_on_the_structures_mesh": -0.01, "parting_B2–Br4_Å": 2.16, "bonded": "Br to 1 Mo (×3); B to 1 Mo"}, "top": {"eV_against_the_top_on_the_structures_mesh": 0.0, "parting_B2–Br4_Å": 2.37, "bonded": "Br to 1 Mo (×3); B to 1 Mo"}, "after": {"eV_against_the_top_on_the_structures_mesh": -0.22, "parting_B2–Br4_Å": 3.59, "bonded": "Br to 1 Mo (×3); B to 3 Mo"}}, "at_the_top": {"bonds_to_the_slab_Å": {"Br1–Mo(s)": [2.63], "B2–Mo(s)": [2.23], "Br3–Mo(s)": [2.63], "Br4–Mo(s)": [2.54]}, "own_bonds_Å": {"Br1–B2": 2.14, "B2–Br3": 2.14, "B2–Br4": 2.37}, "bader_charge_e": -1.0, "bader_charges_e": {"Br1": -0.45, "B2": 0.34, "Br3": -0.45, "Br4": -0.44}, "work_function_eV": {"clean": 4.27, "with_it": 4.38}, "d_band_centre_of_the_bonded_atoms_when_clean_eV": -0.12, "largest_move_of_a_slab_atom_Å": 0.13, "wavenumbers_cm-1": "55i 23 26 45 103 129 131 145 159 215 341 475", "structure_Å": "Br1 0.00 0.00 2.61; B2 1.80 -0.48 1.56; Br3 2.47 -2.22 2.61; Br4 3.21 1.08 2.64; Mo(s) -0.78 -0.04 0.10; Mo(s) 1.78 -0.52 -0.68; Mo(s) 2.61 -2.98 0.10; Mo(s) 3.44 1.40 0.13"}}, "notes": ["No barrier was sought between the gas and its adsorbed state."], "run_times": ["a search for a fragment's poses with the learned potential PET-MAD (88 atoms): 798 s on 16 vCPUs (Intel Xeon).", "a search for a step's saddles with the learned potential PET-MAD (88 atoms): 413 s on 16 vCPUs (Intel Xeon).", "rev-vdW-DF2 search for a saddle and its ends in our DFT code, with the learned potential PET-MAD choosing the steps (88 atoms): 415 s on 16 vCPUs (Intel Xeon).", "rev-vdW-DF2 relaxation of a slab in our DFT code (84 atoms): 71 s on 16 vCPUs (Intel Xeon).", "rev-vdW-DF2 single point on a slab in our DFT code, with a search for lower electronic states, 3 runs (84 to 88 atoms): 55 to 2,106 s each on 16 vCPUs (AMD EPYC, Intel Xeon).", "r²SCAN+rVV10 single point on a slab in our DFT code, with a search for lower electronic states, 2 runs (84 to 88 atoms): 183 to 292 s each on 16 vCPUs (AMD EPYC).", "optB88-vdW single point on a slab in our DFT code, with a search for lower electronic states, 2 runs (84 to 88 atoms): 81 to 93 s each on 16 vCPUs (AMD EPYC, Intel Xeon).", "RPBE single point on a slab in our DFT code, with a search for lower electronic states, 2 runs (84 to 88 atoms): 145 to 168 s each on 16 vCPUs (Intel Xeon).", "searches for saddles and their ends with a learned potential, and not DFT (88 atoms): 14 s on one shared H100.", "rev-vdW-DF2 force constants of an adsorbate by finite differences in our DFT code (88 atoms): 495 s on 16 vCPUs (Intel Xeon)."]}